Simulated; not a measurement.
{"series": "Single impacts of Ar at 50 eV on a rearranged form of amorphous SiO₂ with F, at 55° from the normal", "what_changes": "the aim, and with it the azimuth", "about": "These values are gathered from the members' own records, and the series may have further members that aren't given here. A pair of members is compared in the methods that have both. The methods disagree on it if two put it in opposite orders, each by more than any stated margin, and it's otherwise too close to tell if one is within that margin. Signs are counted likewise. A percentage is null where the mean size is within the margin. Agreement between methods doesn't show that they're right.", "quantities": [{"quantity": "the share of its energy that the projectile takes away, in %", "methods_and_checks": ["Each value is from one trajectory of a neutral atom into a slab at rest, by Born–Oppenheimer dynamics in VASP in the functional that is named. It hasn't been checked against measurements. The periodic cells are small, which can change what leaves and the damage. Such cells were tested against much larger ones with Ar, on a learned potential. Where either cell lost an atom off its top, both lost as many in about 70%. The counts of broken bonds differed by 28% of their mean. Bonds are judged by distance."], "members": [{"member": "point 1 of an evenly scattered sequence", "note": "In r²SCAN: The Ar is reflected, and keeps 1.08 eV (2.2% of its energy). Knocked out through the back: O. The impact reaches the slab's back, so the slab wasn't relaxed. Its own record lists a doubt.", "r²SCAN": 2.2}, {"member": "point 2 of an evenly scattered sequence", "note": "In r²SCAN: The Ar is reflected, and keeps 1.00 eV (2.0% of its energy). Knocked off the top: O. Once relaxed, atoms of the slab that have moved by over 1 Å: 5 Si, 7 O and 5 F (the deepest began 3.2 Å beneath the host's top), of which 2 took a like atom's place. The furthest move is 4.73 Å. Bonds between its remaining atoms that are broken: 3 Si–O. New ones: 3 Si–O (1.61 to 1.67 Å). Its own record lists a doubt.", "r²SCAN": 2.0}]}, {"quantity": "the projectile's greatest depth beneath the host's highest atom, in Å", "methods_and_checks": ["Each value is from one trajectory of a neutral atom into a slab at rest, by Born–Oppenheimer dynamics in VASP in the functional that is named. It hasn't been checked against measurements."], "members": [{"member": "point 1 of an evenly scattered sequence", "note": "Its own record lists a doubt.", "r²SCAN": 2.58}, {"member": "point 2 of an evenly scattered sequence", "note": "Its own record lists a doubt.", "r²SCAN": 0.73}]}, {"quantity": "the greatest kinetic energy of any of the slab's atoms, in eV", "methods_and_checks": ["Each value is from one trajectory of a neutral atom into a slab at rest, by Born–Oppenheimer dynamics in VASP in the functional that is named. It hasn't been checked against measurements."], "members": [{"member": "point 1 of an evenly scattered sequence", "note": "Its own record lists a doubt.", "r²SCAN": 17.9}, {"member": "point 2 of an evenly scattered sequence", "note": "Its own record lists a doubt.", "r²SCAN": 14.06}]}, {"quantity": "the potential energy at the step with the greatest force on the projectile, in eV", "methods_and_checks": ["Single points in VASP on structures from one r²SCAN trajectory for each member, counted from the slab at rest and the projectile far away. All the methods share those structures, and what an impact leaves is partly chance, so their agreement doesn't make a jump between members a trend. No such energy has been checked against a measurement."], "members": [{"member": "point 1 of an evenly scattered sequence", "note": "Its own record lists a doubt.", "r²SCAN": 18.02, "r²SCAN+rVV10": 17.83, "PBEsol": 16.95, "RPBE": 18.16}, {"member": "point 2 of an evenly scattered sequence", "note": "Its own record lists a doubt.", "r²SCAN": 14.13, "r²SCAN+rVV10": 13.98, "PBEsol": 13.37, "RPBE": 14.62}], "agreement": {"margin": 0.2, "all methods": {"on_each_member's_sign": {"agree": 2, "disagree": 0}, "on_each_pair's_order": {"agree": 1, "disagree": 0}}, "r²SCAN+rVV10 against r²SCAN": {"on_each_member's_sign": {"agree": 2, "disagree": 0}, "on_each_pair's_order": {"agree": 1, "disagree": 0}, "mean_difference": -0.17, "mean_absolute_difference_as_percent_of_the_mean_size": 1.1, "mean_absolute_difference_in_changes_between_members_as_percent_of_their_mean_size": 1.0}, "PBEsol against r²SCAN": {"on_each_member's_sign": {"agree": 2, "disagree": 0}, "on_each_pair's_order": {"agree": 1, "disagree": 0}, "mean_difference": -0.915, "mean_absolute_difference_as_percent_of_the_mean_size": 5.7, "mean_absolute_difference_in_changes_between_members_as_percent_of_their_mean_size": 8.0}, "RPBE against r²SCAN": {"on_each_member's_sign": {"agree": 2, "disagree": 0}, "on_each_pair's_order": {"agree": 1, "disagree": 0}, "mean_difference": 0.315, "mean_absolute_difference_as_percent_of_the_mean_size": 2.0, "mean_absolute_difference_in_changes_between_members_as_percent_of_their_mean_size": 9.0}}}]}